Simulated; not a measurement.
{"material": "GdB₆ on GaN(000-1)", "family": "contacts to nitride semiconductors", "design": {"semiconductor": "GaN", "face": "(000-1)", "contact": "GdB6"}, "name": "GdB₆ on GaN(000-1)", "semiconductor": "GaN", "semiconductor_face": "(000-1)", "contact": "GdB6", "contact_structure": "relaxed from COD 1009053", "contact_space_group": "Pm-3m", "spin": "none, so any magnetic order is left out", "terminating_element": null, "segregated_element": null, "method": "Periodic cells of alternating semiconductor and contact, each with two interfaces and its own orientation of the contact, which takes the strain. The learned potential PET-MAD chose each cell's endings and arrangement. Our DFT code then relaxed all but the semiconductor's middle in r²SCAN (PAW, 480 eV). A barrier joins r²SCAN's Fermi level to the bulk's HSE06 band edges through the electrostatic potential in that middle, with spin–orbit coupling in the valence edge. It is the named face's, and the interface energy is the mean of that face's and the opposite one's. The interface energy is against the bulk semiconductor and the strained contact, whose strain energy is the learned potential's, at the chemical potentials given, which are in the middle of any range that is left free, and against the pure element for any added atoms. That with no reservoir has each cell at the potentials that favour it least, of those that the two crystals allow. A relaxation has settled once its forces are under 0.12 eV/Å and the next step promises under 0.03 eV, or once they are under 0.35 eV/Å and two steps have gained under 0.03 eV.", "check_against_measurements": {"summary": "This method failed its comparison with measurements on such contacts. Against published electron barriers of 13 contacts on GaN and AlN, it was 1.16 eV off (root mean square), though studies of n-type and p-type layers differ by more than that among themselves. Within one study, the difference between two contacts was 1.00 eV off, which is worse than the 0.42 eV of predicting none. AlGaN₂, BN, most compounds and interface energies are unchecked. That comparison came before the search was made to favour stoichiometric faces, and a rerun of most of its cases was still worse than predicting none. The calculated gaps of GaN and AlN are 3.15 and 5.61 eV, against a measured 3.43 (Liu et al., MRS Proceedings) and 6.02 (Physical Review B 82, 075208, 2010). So these values are this method's, and aren't known to be a real contact's.", "properties": {}}, "known_limit": "Where our DFT code holds a lanthanide's 4f shell in the core, it uses pslibrary's PAW files with an added f projector. That projector was set by agreement with VASP, so a repeat in VASP isn't wholly independent.", "notes": ["on this polar face the barrier is rough, as the potential's slope in the semiconductor's middle is followed in a straight line to the face", "the 4f electrons of Gd are held in the core, as for a trivalent atom", "every interface is clean and at 0 K; the search lets the outer 3 to 4 Å of each crystal mix, which for a reactive metal can take up most or all of the contact, as that may be only 11 Å thick", "the search is short and can miss the lowest arrangement, and the barriers have no image lowering or band bending", "the k-mesh is shifted to leave out the zone's centre, so states at a band's very edge aren't sampled; a negative barrier means that the Fermi level lies in the band, and its size is rough", "VASP supplied the band edges' small steps from the k-mesh to the true extrema, and the spin–orbit shift", "the learned potential was given Y in place of Gd", "in choosing the cells, any more or less N than a stoichiometric face has was priced at whichever end of the semiconductor's range of chemical potentials favours it least", "the search could add or remove outer atoms, so the element that meets the contact needn't be the one that usually ends this face"], "caution": "Some of these results are doubtful; see the notes after them.", "electron_barrier_eV": 0.39, "hole_barrier_eV": 2.76, "hse06_band_gap_eV": 3.15, "interface_energy_J_per_m2": 1.11, "interface_energy_with_no_reservoir_J_per_m2": 2.61, "values_are": "means over the cells", "cells_without_a_result": 0, "barrier_standard_error_eV": 0.27, "barrier_standard_error_is": "from the 0.27 eV by which such a contact's cells usually scatter", "chemical_potentials_against_the_elements_eV": {"Ga": -0.65, "N": -0.65, "Gd": -1.75, "B": -0.29}, "cells": [{"contact_face": "(111)", "contact_strains_percent": [-4.6, -4.6], "area_angstrom2": 26.4, "formula": "B28Ga24Gd6N28", "electron_barrier_eV": 0.39, "hole_barrier_eV": 2.76, "interface_energy_J_per_m2": 1.11, "rough_electron_barrier_at_the_opposite_face_eV": 0.94, "k_mesh": [6, 6, 1], "largest_force_eV_per_angstrom": 0.154, "relaxation_settled": true, "thickest_mixed_layer_angstrom": 1.7, "contact_atoms": 34, "contact_atoms_over_3.6_angstrom_from_the_semiconductors": 13, "structure_from_the_learned_potential": {"lattice_angstrom": [[4.783, 2.761, 0.0], [-4.783, 2.761, 0.0], [0.2, -2.387, 34.945]], "species": ["Gd", "B", "B", "B", "B", "B", "B", "Gd", "N", "B", "B", "N", "N", "Gd", "Ga", "Ga", "N", "N", "N", "Ga", "Ga", "Ga", "Ga", "N", "N", "N", "Ga", "Ga", "Ga", "N", "N", "N", "Ga", "Ga", "Ga", "N", "N", "N", "Ga", "Ga", "Ga", "N", "N", "N", "Ga", "Ga", "Ga", "N", "N", "N", "Ga", "Ga", "Ga", "N", "N", "N", "Ga", "Ga", "Ga", "N", "N", "N", "B", "B", "Gd", "N", "B", "B", "B", "B", "B", "B", "Gd", "B", "B", "B", "B", "B", "B", "Gd", "B", "B", "B", "B", "B", "B"], "cartesian_positions_angstrom": [[3.092, 3.478, -14.944], [-2.327, 3.572, -14.119], [0.865, 1.496, -14.055], [1.044, 5.334, -14.014], [1.941, 1.733, -12.737], [-2.63, 2.657, -12.656], [-4.263, 3.386, -12.531], [-0.043, 3.443, -12.315], [2.156, 2.844, -11.83], [2.717, 4.16, -11.642], [4.396, 3.19, -11.027], [-1.082, 1.669, -10.531], [-0.354, 4.674, -10.374], [-2.582, 3.952, -10.203], [0.076, 4.076, -8.523], [-1.494, 1.25, -8.527], [1.65, 2.969, -8.862], [-1.569, 3.08, -7.763], [-4.751, 3.056, -7.619], [1.575, 1.6, -7.462], [-1.57, 2.789, -5.586], [-0.024, 0.023, -5.575], [1.596, 2.751, -5.451], [-3.184, 3.601, -4.832], [3.198, 3.723, -4.913], [-0.015, 3.714, -4.911], [-3.188, 3.682, -2.917], [3.188, 3.682, -2.917], [0.0, 3.682, -2.917], [-1.594, 2.761, -2.277], [0.0, 0.0, -2.277], [1.594, 2.761, -2.277], [-1.594, 2.761, -0.32], [0.0, 0.0, -0.32], [1.594, 2.761, -0.32], [-3.188, 3.682, 0.32], [3.188, 3.682, 0.32], [0.0, 3.682, 0.32], [-3.188, 3.682, 2.277], [3.188, 3.682, 2.277], [0.0, 3.682, 2.277], [-1.594, 2.761, 2.917], [0.0, 0.0, 2.917], [1.594, 2.761, 2.917], [-1.591, 2.764, 4.867], [0.0, -0.0, 4.867], [1.594, 2.767, 4.852], [-3.188, 3.694, 5.503], [3.182, 3.68, 5.512], [0.007, 3.678, 5.524], [1.593, 0.953, 7.436], [3.171, 3.671, 7.448], [0.02, 3.673, 7.468], [-4.77, 2.775, 8.058], [-1.617, 2.763, 8.063], [1.606, 2.759, 8.201], [-1.618, 2.749, 9.964], [0.004, 5.491, 9.971], [1.553, 2.793, 10.198], [-0.096, 3.702, 10.652], [-1.491, 0.978, 10.712], [-3.189, 3.642, 10.852], [-0.892, 1.012, 12.174], [0.869, 0.556, 12.248], [-1.172, 3.933, 12.706], [0.306, 1.831, 12.895], [1.323, 4.774, 13.266], [2.684, 3.674, 13.32], [1.112, 2.97, 13.368], [-2.516, 1.92, 14.725], [0.712, 3.985, 14.74], [2.126, 2.983, 14.798], [0.112, 1.155, 15.206], [-1.923, 2.979, 15.814], [-0.5, 3.947, 15.818], [2.734, 1.933, 15.866], [-2.467, 3.786, 17.276], [-1.024, 4.736, 17.261], [-0.916, 3.011, 17.236], [1.73, 3.866, 17.531], [-0.426, 0.26, 18.332], [1.11, 1.023, 18.369], [-0.314, 1.972, 18.327], [-0.927, 1.159, 19.729], [0.64, 1.908, 19.804], [-4.272, 2.94, 19.785]]}, "structure_relaxed_in_r2scan": {"lattice_angstrom": [[4.783, 2.761, 0.0], [-4.783, 2.761, 0.0], [0.216, -2.3, 34.969]], "species": ["Gd", "B", "B", "B", "B", "B", "B", "Gd", "N", "B", "B", "N", "N", "Gd", "Ga", "Ga", "N", "N", "N", "Ga", "Ga", "Ga", "Ga", "N", "N", "N", "Ga", "Ga", "Ga", "N", "N", "N", "Ga", "Ga", "Ga", "N", "N", "N", "Ga", "Ga", "Ga", "N", "N", "N", "Ga", "Ga", "Ga", "N", "N", "N", "Ga", "Ga", "Ga", "N", "N", "N", "Ga", "Ga", "Ga", "N", "N", "N", "B", "B", "Gd", "N", "B", "B", "B", "B", "B", "B", "Gd", "B", "B", "B", "B", "B", "B", "Gd", "B", "B", "B", "B", "B", "B"], "cartesian_positions_angstrom": [[3.09, 3.395, -14.658], [-2.327, 3.448, -14.108], [0.891, 1.43, -14.061], [1.015, 5.266, -13.989], [1.983, 1.602, -12.724], [-2.668, 2.571, -12.624], [-4.283, 3.357, -12.528], [-0.014, 3.356, -12.313], [2.255, 2.741, -11.907], [2.706, 4.096, -11.646], [4.402, 3.171, -11.019], [-1.109, 1.629, -10.513], [-0.344, 4.656, -10.357], [-2.549, 3.829, -10.166], [0.084, 4.053, -8.518], [-1.5, 1.208, -8.513], [1.649, 2.932, -8.885], [-1.582, 3.059, -7.75], [-4.746, 3.042, -7.596], [1.565, 1.6, -7.464], [-1.57, 2.798, -5.585], [-0.02, 0.032, -5.564], [1.598, 2.76, -5.46], [-3.182, 3.609, -4.821], [3.2, 3.727, -4.898], [-0.013, 3.719, -4.897], [-3.188, 3.682, -2.917], [3.188, 3.682, -2.917], [0.0, 3.682, -2.917], [-1.594, 2.761, -2.277], [0.0, 0.0, -2.277], [1.594, 2.761, -2.277], [-1.594, 2.761, -0.32], [0.0, 0.0, -0.32], [1.594, 2.761, -0.32], [-3.188, 3.682, 0.32], [3.188, 3.682, 0.32], [0.0, 3.682, 0.32], [-3.188, 3.682, 2.277], [3.188, 3.682, 2.277], [0.0, 3.682, 2.277], [-1.594, 2.761, 2.917], [0.0, 0.0, 2.917], [1.594, 2.761, 2.917], [-1.592, 2.762, 4.871], [-0.002, -0.003, 4.872], [1.593, 2.762, 4.856], [-3.189, 3.69, 5.498], [3.181, 3.678, 5.507], [0.007, 3.675, 5.518], [1.593, 0.949, 7.441], [3.171, 3.666, 7.455], [0.018, 3.669, 7.475], [-4.77, 2.769, 8.046], [-1.616, 2.758, 8.055], [1.605, 2.756, 8.191], [-1.618, 2.75, 9.971], [0.008, 5.489, 9.977], [1.553, 2.791, 10.211], [-0.095, 3.703, 10.64], [-1.486, 0.976, 10.707], [-3.194, 3.64, 10.844], [-0.89, 0.999, 12.192], [0.834, 0.558, 12.267], [-1.231, 3.898, 12.744], [0.311, 1.859, 12.89], [1.317, 4.796, 13.286], [2.681, 3.717, 13.325], [1.12, 2.98, 13.4], [-2.513, 1.934, 14.733], [0.725, 3.98, 14.772], [2.149, 3.0, 14.813], [0.133, 1.165, 15.321], [-1.927, 2.993, 15.841], [-0.48, 3.942, 15.87], [2.761, 1.959, 15.9], [-2.468, 3.817, 17.303], [-1.005, 4.74, 17.305], [-0.936, 3.015, 17.282], [1.718, 3.858, 17.806], [-0.401, 0.257, 18.383], [1.127, 1.062, 18.417], [-0.336, 1.98, 18.392], [-0.904, 1.128, 19.784], [0.641, 1.923, 19.858], [-4.227, 2.957, 19.818]]}}], "notes_on_the_results": {"notes": ["in cell 1 the two interfaces together hold much more N than the semiconductor's formula gives, as the search could add and remove atoms; a real contact with less N to draw on could have another barrier", "in its cell the two crystals have mixed, so the interface isn't abrupt: the barrier there is that of the mixed layer found, and not of the contact's own crystal and face, and the interface energy includes the heat of that reaction, as far as this thin cell and short search let it go", "the search could add or remove atoms at the chemical potentials given, as if from a reservoir, and the interface energy includes what that gained; had the two crystals been their only source, with pure elements left over, the same cells would give 2.61 J/m², or less if those elements reacted in turn"]}, "run_times": ["structure search with the learned potential PET-MAD, 2 runs (86 to 237 atoms): 680 to 1,256 s each on 16 vCPUs (AMD EPYC).", "r²SCAN relaxation in our DFT code (86 atoms): 299 s on 16 vCPUs (AMD EPYC).", "r²SCAN single point in our DFT code (86 atoms): 241 s on 16 vCPUs (AMD EPYC)."]}